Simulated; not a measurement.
{"material": "amorphous SiO₂/largely crystalline HfO₂ with an oxide layer of 75% Ti and 25% Ta", "family": "dipole layers between amorphous silica and largely crystalline hafnia", "design": {"dopant": "Ti", "codopant": "Ta", "share": 25}, "added_cations_1e14_per_cm2": {"Ta": 1.81, "Ti": 5.44}, "method": "Learned potentials made this structure. NEP89 quenched the two films, and PET-MAD relaxed them, and then, with every mass set to 25 u, melted the middle of the stack at 5000 K, held it at 3200 K for 4.5 ps, cooled it to 1400 K in 9 ps and then to 100 K, and relaxed it. r²SCAN in our DFT code at 500 eV (PAW, Γ point, dipole correction) then relaxed it for up to 12 steps, towards 0.12 eV/Å. Atoms tagged 0 stayed where the potentials put them, and those tagged 2 moved as one body. The undoped stacks' and crystalline oxides' values were calculated beforehand in our DFT code, with the same PAW files. A threshold shift is the vacuum step of a blank, which is the same stack with a layer of HfO₂, less this stack's.", "check_against_measurements": {"summary": "This method missed its check against measured shifts twice. At first, against the stack with no layer, only three of La, Al, Y, Mg and Sc had the right sign, where four were asked. The blank was brought in after that, and Ti, Ta, Sr and three lanthanides were tried, the last with Y standing in for them in the melt. Differences between layers were then 0.32 V off (root mean square), where 0.25 was allowed and predicting no change gives 0.44. Against the blank, ten of the 11 shifts were too negative, and two of the three measured as positive weren't reproduced. The most negative shift was about twice the largest reported for it, and for the four new elements with negative measured shifts, differences were no better than predicting none. So the check supports a large change's direction, and not its size. Most measured doses are unknown, and two values are inferred from abstracts. The other elements, and the gap, thickness and energy, are unchecked.", "properties": {"threshold shift": {"bar": "missed, with differences between layers 0.32 V off, where 0.25 was allowed and predicting no change gives 0.44, and two of three measured positive shifts not reproduced", "least_change_taken_as_resolved": "0.75 V"}}}, "limits": "There is no silicon channel, gate metal or fixed charge, and the layer was put at the interface by hand. The potentials have no explicit long-range electrostatics. PET-MAD's energies favour large dipoles more than r²SCAN's do, so it probably exaggerates differences between layers. The slab's free faces can set its gap. The melt's height is fixed by an assumed volume for each oxide, which the added thickness mostly repeats.", "zero_of_the_shifts": "The blank only adds HfO₂ to HfO₂, which should shift nothing, yet its vacuum step lies 0.26 ± 0.05 V from that of the stack with no layer, for an unknown cause. So the zero of these shifts is unsure by about that much, and those from the blank were mostly more negative than the measured ones.", "cells": 128, "threshold_shift_V": {"mean": -0.002, "standard_error": 0.066}, "added_thickness_angstrom": {"mean": 2.678, "standard_error": 0.022}, "slab_gap_r2SCAN_plus_HSE06_opening_eV": {"mean": 4.263, "standard_error": 0.051}, "energy_per_cation_from_crystalline_oxide_eV": {"mean": 0.156, "standard_error": 0.032}, "single_cells_shifts_V": [0.23, -0.6, 0.3, 0.32, 0.09, 0.75, 0.15, -2.84, -0.68, 0.49, 0.53, -0.13, -0.2, -0.92, 1.22, -0.15, -0.8, -0.07, 1.23, 1.78, -0.44, 0.33, -0.74, 0.34, 0.07, 0.34, -0.97, -0.28, -0.26, -0.22, 1.22, 0.26, -0.41, 0.55, -1.01, -1.53, -0.64, 0.59, -1.7, -0.43, -0.01, 0.44, 1.27, -0.75, -0.31, 1.24, 0.2, 0.11, 0.45, 1.02, 1.14, 0.05, 0.29, 0.95, 0.71, -0.05, -0.45, -0.25, 0.04, -0.38, -1.44, 0.29, 0.48, -0.28, -0.04, -0.15, -0.16, -0.85, -0.28, -0.09, -0.71, 0.82, 1.57, 0.23, -0.61, -1.33, -0.0, 0.55, -1.27, -0.18, -0.38, 0.26, -1.08, -0.77, -0.02, -0.27, -0.35, 0.73, -0.44, -0.36, 0.01, -0.67, 0.81, 0.58, 0.37, 0.67, -0.04, 0.01, -0.2, -0.23, -0.07, -0.36, 1.85, 1.32, 0.74, 0.13, -0.29, 0.81, 0.26, -0.02, -0.5, -0.21, -0.96, 0.73, 0.52, 0.31, 0.76, 0.22, -0.02, -0.91, 0.47, -0.73, 1.11, -0.99, 0.87, -0.12, -0.85, -0.93], "report": "Means over 128 cells, each ± its standard error. Of its oxygens, 23% also bind Si and 57% Hf. Its depths have a standard deviation of 1.9 Å.\nTi: effective coordination number 4.3, with Ti–O bonds of 1.87 Å. Of its oxygens, 30% also bind Si and 53% Hf. Its depths have a standard deviation of 1.8 Å.\nAgainst the stack with no layer, Si–O–Si bridges change by −1.5 ± 0.2 a cell, and oxygens on just one Si by +3.2 ± 0.4. Against the blank, whose HfO₂ itself opens about two bridges, they change by +0.5 ± 0.2 and −0.9 ± 0.4.\nThickness added to the stack with no layer: +2.68 ± 0.02 Å. The melt was held 2.57 Å taller, by an assumed 35.4 Å³ for each added cation with its oxygen, so this thickness mostly repeats an input.\nGap of the whole slab: 4.26 ± 0.05 eV, against 5.09 in the blank. It is r²SCAN's mean of 3.00 eV, plus the 1.27 eV that HSE06 adds in 4 of the cells.\nIn r²SCAN the highest filled state lies 95% on O, with 39% in the two unmelted outer layers. In r²SCAN the lowest empty state lies 75% on Ti, 20% on O, with 0% in the two unmelted outer layers. A state's shares are as our DFT code divides it among the atoms, and another division would give other shares.\nEnergy to take in a cation from Ta₂O₅ (space group 15, relaxed in r²SCAN in VASP) and TiO₂ (space group 136, relaxed in r²SCAN in VASP): +0.16 ± 0.03 eV. It includes what the fast quench leaves in the glass.\nr²SCAN's root mean square force on the melted atoms was 0.17 eV/Å before it relaxed them. The largest force left in a cell has a median of 0.10 eV/Å, and is at most 1.11.", "run_times": ["melt and quench of 2 cells with the learned potential PET-MAD, 64 runs (169 atoms): 2,321 to 8,262 s each on 4 vCPUs (AMD EPYC, Intel Xeon).", "r²SCAN relaxation in our DFT code, 128 runs (169 atoms): 108 to 1,834 s each on 16 vCPUs (AMD EPYC, Intel Xeon).", "HSE06 single point in our DFT code, 4 runs (169 atoms): 456 to 996 s each on 16 vCPUs (AMD EPYC, Intel Xeon)."]}